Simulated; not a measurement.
{"formula": "RuBr2F6", "space_group": "P-1", "property": "Mössbauer parameters", "of": {"nucleus": "99Ru"}, "method": {"name": "r²SCAN+rVV10", "program": "dft", "known_error": "In our tests its isomer shifts missed 11 measured ones by 0.06 mm/s on average, of a range of 1.9."}, "notes": ["The parameters are for atoms at rest. Velocities are for the γ ray of 89.4 keV. The coupling is eQVzz, for the excited level's tabulated quadrupole moment Q of +231 mb (Stone, IAEA, INDC(NDS)-0833, 2021).", "The hyperfine field rests on the calculated magnetic order, leaves out its orbital and dipolar parts, which can be as large, and isn't given as a value. In our tests on two oxides, with parallel spins, it was 0.9 and 2.9 times the measured one.", "The isomer shift is against Ru metal, from the density at the nucleus by a straight line that is fitted to the measured shifts of 11 sites. Four of those are complex ions, which we calculated in salts of our own choice. We haven't compared this nucleus's calculated couplings with measured ones.", "The gradients are those of the magnetic state, whose order, uneven filling of the orbitals or slight distortion can give a site a gradient or an asymmetry that the structure's symmetry forbids.", "The gradient at Ru depends on how its open d shell is filled, which spin–orbit coupling, left out here, can change. In our tests on four salts of Fe with nearly degenerate d orbitals, the splittings were mostly 1.6 to 3 times too large.", "The remaining notes are on the crystal's structure and ground state.", "Without a U, the gap in r²SCAN+rVV10 of a compound with moments on an open d shell can be several times too narrow.", "r²SCAN+rVV10 can choose the wrong magnetic order, or give one to a crystal that really has none."], "caution": "The crystal's structure or ground state is in some doubt; see the notes after the results.", "structure": {"cell": {"a": 5.324, "b": 7.451, "c": 7.787, "alpha": 77.94, "beta": 78.95, "gamma": 83.87}, "sites": [["Ru", "2i", 0.0769, 0.1987, 0.1824], ["Br", "2i", 0.4273, 0.5922, 0.2767], ["Br", "2i", 0.3916, 0.264, 0.5591], ["F", "2i", 0.0499, 0.6766, 0.018], ["F", "2i", 0.0609, 0.62, 0.6843], ["F", "2i", 0.2159, 0.0762, 0.3856], ["F", "2i", 0.2218, 0.9238, 0.7363], ["F", "2i", 0.2328, 0.0143, 0.0651], ["F", "2i", 0.3741, 0.3304, 0.1092]], "relaxed_in": "r²SCAN+rVV10", "starting_structure": "a guess, made by putting other elements into another crystal's structure, and relaxing or resizing it with learned potentials"}, "values": {"sites": {"Ru": {"isomer_shift_mm_per_s": 0.08, "quadrupole_coupling_mm_per_s": -0.15, "Vzz_1e21_V_per_m2": -2.0, "asymmetry": 0.35, "Vzz_axis": "towards a neighbouring F", "contact_hyperfine_field_T": null}}}, "ground_state": {"method": "r²SCAN+rVV10", "program": "dft", "energy_above_hull_meV_per_atom": 0, "magnetic_order": "antiferromagnetic"}, "notes_on_the_results": {"notes": ["At Ru the calculation gives a contact hyperfine field of size 56.3 T.", "By Löwdin's projections, Ru's d orbitals hold 5.57 electrons, and dxy + dx²−y² − (dxz + dyz)/2 − dz² is −0.01, with z along the axis of Vzz. These counts move charge from anions to cations, so they compare only between sites with like neighbours, and to about 0.03 electron. A positive imbalance makes Vzz more positive, but uneven p orbitals, which aren't counted, often outweigh it.", "The remaining notes are on the crystal's structure and ground state.", "The ground state leaves out spin–orbit coupling, which is strong on Ru, and can change or remove the moments, and with them the order and any gap."]}, "run_times": {"this_property": ["r²SCAN+rVV10 single point with electric field gradients (18 atoms, 144 k-points, spin-polarised): 1.8 min on 16 vCPUs (Intel Xeon).", "r²SCAN+rVV10 single point (18 atoms, 144 k-points, spin-polarised): 2.2 min on 16 vCPUs (Intel Xeon).", "Together these used 65 vCPU-minutes."]}}